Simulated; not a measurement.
{"formula": "InGa3O6", "space_group": "Cm", "property": "point defect", "of": {"defect": "Mg on Ga's site", "site": ["Ga", "2a", 0.4943, 0, 0.5226]}, "method": {"name": "r²SCAN supercell at one k-point, searched from several starting structures in PBEsol, relaxed in VASP, given its energies by single points in our DFT code, corrected for its size, and set against HSE06's band edges", "program": "VASP 6.6.1 for the supercells' structures, with our DFT code for their energies, our DFT code for the band edges and the permittivity, and pydefect 0.10.1 for the correction", "known_error": "Twenty-four acceptors' levels were 0.26 eV from measured ones on average, and mostly too deep, and localised holes were up to 0.8 eV too deep; formation energies were 0.5 eV off for Schottky and Frenkel pairs, nearly all in halides, and a like calculation of neutral oxygen vacancies was 0.8 eV off. All those tests but the oxygen vacancies' had VASP's energies for the supercells, and not our DFT code's. The cells weren't relaxed again in our DFT code, which would usually change the energies only slightly. A capture's relaxation and emission peak are more sensitive to that."}, "notes": ["The remaining notes are on the crystal's structure and ground state.", "The gap of an oxide of Zn, Cd, In or tetravalent Sn in r²SCAN is often half the real one."], "caution": "Some of these results are doubtful; see the notes after them.", "values": {"host_band_gap_eV": 3.35, "stable_charges": null, "transition_levels": [{"charges": "+2/+1", "above_valence_band_eV": null, "below_conduction_band_eV": null}, {"charges": "+1/0", "above_valence_band_eV": null, "below_conduction_band_eV": null}, {"charges": "0/-1", "above_valence_band_eV": 1.64, "below_conduction_band_eV": 1.71, "kind": "hole localised at the defect"}], "formation_energy_with_fermi_level_at_valence_band_top_eV": {"+2": null, "+1": null, "0": 1.49, "-1": 3.13}, "formation_energy_with_fermi_level_in_mid_gap_eV": 1.46, "growth_for_these_energies": {"favours_the_defect": "most", "chemical_potentials_from_elements_at_0_K_eV": {"Mg": -5.21, "Ga": -3.57}, "in_equilibrium_with": ["the phases into which the crystal would decompose, in its place", "O₂ gas at 1000 K and 1 bar", "solid Ga₂O₃ from the Materials Project", "solid MgGa₂O₄ from OQMD"]}, "unpaired_electrons": {"+2": null, "+1": 0, "0": 1, "-1": 0}, "capture_of_a_carrier": {"charge_before": 0, "captures": "electron", "zero_phonon_line_eV": 1.71, "relaxation_energy_eV": 1.06, "mean_phonon_energy_meV": 54, "huang_rhys_factor": null, "classical_barrier_to_nonradiative_capture_eV": 0.1, "emission_peak_if_radiative_eV": 0.65, "emission_width_at_300_K_eV": 0.64}}, "structure": {"cell": {"a": 11.506, "b": 3.174, "c": 6.763, "beta": 109.02}, "sites": [["In", "2a", 0, 0, 0], ["Ga", "2a", 0.2506, 0, 0.656], ["Ga", "2a", 0.4943, 0, 0.5226], ["Ga", "2a", 0.7876, 0, 0.2452], ["O", "2a", 0.3602, 0, 0.9164], ["O", "2a", 0.3065, 0, 0.4133], ["O", "2a", 0.6669, 0, 0.5822], ["O", "2a", 0.6329, 0, 0.074], ["O", "2a", 0.9572, 0, 0.291], ["O", "2a", 0.9924, 0, 0.6826]], "relaxed_in": "r²SCAN", "starting_structure": "a calculated one from the Alexandria database"}, "ground_state": {"method": "r²SCAN", "program": "our DFT code", "energy_above_hull_meV_per_atom": 96, "magnetic_order": "none"}, "notes_on_the_results": {"notes": ["The perfect crystal gains by a distortion that a defect or a carrier set off in another calculation, so it is probably unstable at 0 K, and these numbers are for the undistorted form.", "Charges from +3 to −1 were calculated, in a supercell of 90 atoms whose images lie 9.5 Å apart. There, at one mean-value k-point, away from Γ, VASP relaxed 18 defect structures with PBEsol, and then, with r²SCAN, the best at each charge that the defect held. A relaxation stops, often at its first step in the second functional, once it is predicted to gain under 4 meV more in the first or 8 meV in the second, and that gain is counted. One that runs out of steps may have up to 50 meV left. The size correction (after Kumagai and Oba) uses a static permittivity of 10.1 to 19.0 by axis. Of three sites it is on the one that is lowest at a charge of −1, by 0.10 and 0.20 eV in PBEsol. Its other charges were started only there, and on another site its levels may differ.", "Aligned by the mean electrostatic potential, HSE06's valence-band top lies 0.72 eV below r²SCAN's, and its conduction-band bottom 0.29 eV above r²SCAN's, whose gap is 2.33 eV with the supercell's settings. Unless it is said below, a deep level stays put while those edges move, so its depth changes by that edge's shift.", "The formation energies and levels are from single points in our DFT code with r²SCAN, at the same k-point, on the structures that VASP relaxed: the perfect cell's and the defect's at charges of +2, +1 and −1, and also as the trapped hole distorts it. The elements' energies are our DFT code's too, as the chemical potentials are. The structures, the spins, the orbitals that decide which states count and the relaxation that follows a capture are VASP's. So are r²SCAN's own gap and band edges above, and the energy by which the perfect crystal traps a carrier, which therefore compares only roughly with the energies here. Any other structure's energy is VASP's, plus the two codes' difference at the nearest of those charges.", "At the level (0/−1) the hole is localised on a single O (one with 1 Ga, 1 In and 1 Mg neighbours). Its energy is taken from the orbital that it empties, in the distorted cell with that orbital filled, since r²SCAN would spread it out, and moves with the valence-band top from r²SCAN to HSE06.", "At a charge of −1, it has 6 O at 1.94 to 2.20 Å, where Ga had 6 O at 1.89 to 2.17 Å. At a charge of +2, with one unpaired electron and 86% of the atoms' spin on two O, it has 6 O at 1.98 to 2.38 Å, where Ga had 6 O at 1.89 to 2.17 Å, and lies 0.3 Å off the site, and 2 Ga atoms have moved 0.8 to 1.0 Å off their sites, and two O have formed a bond of 1.35 Å. At a charge of 0 the defect has the localised hole. 83% of its orbital is on one O. The O's bond to Ga, of 1.93 Å, lengthens by 0.08 Å, its bond to In, of 2.09 Å, lengthens by 0.10 Å, and its bond to Mg, of 2.18 Å, shortens by 0.07 Å. The O moves 0.40 Å relative to those neighbours.", "At a charge of +1 it or the atoms near it can rearrange, but the best such structure that was found misses being stable by 0.76 eV where it comes nearest: it has 6 O at 1.91 to 2.36 Å, where Ga had 6 O at 1.89 to 2.17 Å, and lies 0.3 Å off the site, and one O atom has moved 1.1 Å off its site, and two O have formed a bond of 1.50 Å.", "These energies put the crystal 96 meV per atom above its competing phases of other formulas, so it is taken as level with them, which narrows the chemical potentials' range or fixes them.", "At a charge of 0 the defect can capture an electron from the conduction-band bottom, which frees 1.71 eV. The atoms then move, by 6.6 amu^½ Å in mass-weighted distance, and give 1.06 eV to phonons, so the emission peaks at 0.65 eV. Of that relaxation, 0.37 eV is the correction for the cell's size, mostly for the ions' polarisation beyond it. The motion and its forces are only those within the cell. By the forces that set off that motion, the phonons' mean energy is 54 meV, and so the Huang–Rhys factor is 20. That makes the band 0.56 eV wide at half its height in the cold, and 0.64 eV at 300 K. The two states' parabolas cross 0.10 eV up, which is the classical barrier to capture without light. Any error in HSE06's gap passes into these energies. Stiff modes rule the phonons' mean energy, and far softer ones the atoms' motion, so that Huang–Rhys factor can't be trusted. In our tests in GaN, this method's emission peaks were 0.15 to 0.9 eV too low.", "The closed shell at a charge of +1 came out unstable beside a stable open one, from whose structure it wasn't started. So a lower form or spin of it may have been missed, and its energy and levels aren't settled. By this method a hole also traps itself in the perfect crystal, by 0.82 eV, so no more than the rest of its depth binds it to the defect.", "These numbers aren't settled, and are only for information. With the Fermi level at the valence-band top, the formation energy came out at 2.19 eV at a charge of +1.", "O₂ is taken as no richer than at 1000 K and 1 bar, and all else is at 0 K. With the Fermi level less than 0.22 eV below the conduction-band bottom its energy is below zero, so it would form until it had pushed the Fermi level back. No growth is in equilibrium with so unstable a crystal. Its own atoms' chemical potentials are on average 0.10 eV higher than those that are used, and one element's may be many times that, which would shift the formation energies, but not the levels.", "Only the nearest neighbours are listed, so longer bonds may be left out. HSE06 often makes so wide a gap too narrow, by a few tenths of an eV or, in the widest, by over 2 eV, so levels may lie further from one edge or both than is given, and one just inside the true gap may be missed. The edges' error also passes into the formation energies of charged states, and of those with a shallow or localised carrier.", "With two or more holes, this defect may have a lower structure than the search found, since two O atoms can then bond, and not every pair was tried. So the values that this is likeliest to change aren't given, and the others are for the structures that were found.", "At one or more charges, the potentials at the distant atoms, on which the correction for the supercell's size is aligned, disagree among themselves. So that correction is unusually uncertain there, and the values that it's likeliest to spoil aren't given.", "The remaining notes are on the crystal's structure and ground state.", "The crystal's relaxation moved far from the starting structure."]}, "run_times": {"this_property": ["Our DFT code, r²SCAN single point, 6 runs: from 8 s (10 atoms, 96 k-points) to 2.0 min (90 atoms, 1 k-point, spin-polarised, charged cell) on 4 vCPUs, summing to 7.0 min.", "Our DFT code, HSE06 single point with band energies (10 atoms, 96 k-points, bands at 3 k-points): 15 min on 16 vCPUs (AMD EPYC).", "Our DFT code, r²SCAN single point with band energies, 2 runs (10 atoms, 225 k-points): 11 s (bands at 4 k-points) and 17 s (bands at 19 k-points) on 4 vCPUs.", "Our DFT code, r²SCAN DFPT Γ-point phonons, permittivity and Born charges with their ground state (10 atoms, 135 k-points, further k-points of its own for the field's response): 41 s on 16 vCPUs (AMD EPYC).", "pydefect, finite-size charge corrections, 29 runs: 2 to 7 s each on 4 vCPUs, summing to 84 s.", "Its runs, timed or not, include those on the perfect crystal, and any on an element, but not those behind its hull of competing phases."]}}